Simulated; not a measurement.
{"formula": "Tl3Sr2PaS6", "space_group": "C2/m", "property": "electric field gradients and quadrupole couplings", "method": {"name": "r²SCAN+rVV10", "program": "dft", "known_error": "In our tests on 74 crystals, 83 quadrupole couplings of various elements lay typically 10% from the measured ones, and within 25% four times in five, though small ones can be far off."}, "notes": ["The gradients are for atoms at rest. Vzz is the tensor's principal value of largest size. A coupling is the size of eQVzz/h, for the isotope's tabulated quadrupole moment Q (Stone, IAEA, INDC(NDS)-0833, 2021). A site's number counts its element's sites in the structure's order. The gradients are calculated with harder PAW data than usual, which can change the gradients at elements other than Pa by about a tenth.", "Spin–orbit coupling is left out, which can move the gradients at and beside Tl and Pa. In our tests it moved some heavy elements' by next to nothing, and Bi's in Bi₂Se₃ by over half.", "The remaining notes are on the crystal's structure and ground state.", "Few compounds of Pa have been made, so a missing competing phase is likelier than usual.", "The gap in r²SCAN+rVV10 is typically 20 to 30% too narrow, by our tests.", "With spin–orbit coupling a gap in r²SCAN+rVV10 is usually too narrow, so it needn't be nearer the real one than the gap without."], "caution": "Some of these results are doubtful; see the notes after them.", "values": {"sites": {"Tl1": {"Vzz_1e21_V_per_m2": 10.5, "asymmetry": 0.73}, "Tl2": {"Vzz_1e21_V_per_m2": -6.03, "asymmetry": 0.05}, "Sr": {"Vzz_1e21_V_per_m2": 2.89, "asymmetry": 0.39, "isotope": "87Sr", "quadrupole_coupling_size_MHz": 21.3, "highest_NQR_line_MHz": 3.51}, "Pa": {"Vzz_1e21_V_per_m2": 5.39, "asymmetry": 0.35, "Vzz_axis": "towards a neighbouring S"}, "S1": {"Vzz_1e21_V_per_m2": 1.32, "asymmetry": 0.89, "isotope": "33S", "quadrupole_coupling_size_MHz": 2.22, "highest_NQR_line_MHz": 1.24}, "S2": {"Vzz_1e21_V_per_m2": -1.35, "asymmetry": 0.65, "isotope": "33S", "quadrupole_coupling_size_MHz": 2.26, "highest_NQR_line_MHz": 1.21}}}, "structure": {"cell": {"a": 7.303, "b": 12.575, "c": 7.701, "beta": 107.99}, "sites": [["Tl", "2a", 0, 0, 0], ["Tl", "4g", 0, 0.3307, 0], ["Sr", "4h", 0, 0.1659, 0.5], ["Pa", "2d", 0, 0.5, 0.5], ["S", "4i", 0.2718, 0, 0.7153], ["S", "8j", 0.2182, 0.3504, 0.7048]], "relaxed_in": "r²SCAN+rVV10", "starting_structure": "a calculated one from the Alexandria database"}, "ground_state": {"method": "r²SCAN+rVV10", "program": "dft", "energy_above_hull_meV_per_atom": 0, "magnetic_order": "none"}, "notes_on_the_results": {"notes": ["Where the asymmetry is near 1, Vzz's sign and axis say little."]}, "run_times": {"this_property": ["r²SCAN+rVV10 single point with electric field gradients (12 atoms, 5×5×5 k-mesh, 800 eV cutoff): 29 s on 16 vCPUs (AMD EPYC)."]}}